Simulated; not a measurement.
{"formula": "Co(C4H6N8)(N3)2", "space_group": "P-1", "property": "Bader charges", "method": {"name": "r²SCAN+rVV10, with Bader's analysis of the density", "program": "our DFT code", "known_error": "In our tests on over 100 crystals, our DFT code's and VASP's mean charges of an element differed by 0.01 e in the median, and by about 0.3 e at most, in perchlorates, where our DFT code's match a calculation with all the electrons."}, "notes": ["Sites are numbered by element in the order of the structure's list, and are given only where an element's atoms differ by 0.05 e or more.", "A Bader charge is not an oxidation state: in a salt it's usually smaller, and in an alloy it also counts how the atoms share the space.", "Our own script averages the atoms' charges, and gives any maximum of the density on a bond between two like atoms of a non-metal or metalloid to those atoms.", "The remaining notes are on the crystal's structure and ground state.", "r²SCAN makes azides too stable beside N₂. So an azide can seem stable though the real one would release energy by giving off N₂.", "Without a U, the gap in r²SCAN+rVV10 of a compound with moments on an open d shell can be several times too narrow.", "r²SCAN+rVV10 can choose the wrong magnetic order, or give one to a crystal that really has none."], "values": {"mean_charges_e": {"Co": 1.37, "C": 0.72, "N": -0.37, "H": 0.16}, "charges_of_unlike_sites_e": {"C1": 0.35, "C2": 1.09, "N1": -0.89, "N2": -0.79, "N3": -0.25, "N4": -0.09, "N5": -0.28, "N6": -0.09, "N7": -0.2, "H1": 0.12, "H2": 0.11, "H3": 0.24}, "mean_basin_volumes_Å3": {"Co": 9.2, "C": 8.1, "N": 12.6, "H": 5.0}}, "structure": {"cell": {"a": 5.238, "b": 5.933, "c": 8.521, "alpha": 70.73, "beta": 89.6, "gamma": 83.48}, "sites": [["Co", "1a", 0, 0, 0], ["C", "2i", 0.069, 0.3762, 0.5089], ["C", "2i", 0.0856, 0.2375, 0.2589], ["N", "2i", 0.0323, 0.7094, 0.6165], ["N", "2i", 0.0853, 0.8356, 0.8206], ["N", "2i", 0.2704, 0.2469, 0.8979], ["N", "2i", 0.2805, 0.7467, 0.6204], ["N", "2i", 0.292, 0.7667, 0.1642], ["N", "2i", 0.3096, 0.8221, 0.7439], ["N", "2i", 0.4892, 0.2354, 0.8692], ["H", "2i", 0.0376, 0.2512, 0.6314], ["H", "2i", 0.2742, 0.3823, 0.4891], ["H", "2i", 0.2866, 0.2457, 0.2315]], "relaxed_in": "r²SCAN+rVV10", "starting_structure": "a measured one from the Crystallography Open Database"}, "ground_state": {"method": "r²SCAN+rVV10", "program": "our DFT code", "energy_above_hull_meV_per_atom": 369, "magnetic_order": "antiferromagnetic"}, "notes_on_the_results": {"notes": ["The remaining notes are on the crystal's structure and ground state.", "Its volume ends 6% smaller than in the measured structure from which it began. The calculation leaves out thermal and zero-point expansion."]}, "run_times": {"this_property": ["Our DFT code, r²SCAN+rVV10 single point with Bader charges (50 atoms, 80 k-points, spin-polarised): 7.4 min on 16 vCPUs (AMD EPYC)."]}}